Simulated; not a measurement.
{"formula": "BaSiTeO6", "space_group": "P312", "property": "band gap", "method": {"name": "HSE06, without phonons or spin–orbit coupling, but for the values that name the coupling", "program": "dft"}, "notes": ["HSE06's band edges were sought on its k-mesh, at points where the ground state's bands lie at or near their edges, and where its own levels pointed to a narrower gap. So a place that symmetry doesn't fix is usually taken from those bands, and is only rough.", "The change that spin–orbit coupling makes to the gap is from HSE06 made self-consistent with it.", "Coordinates of k are in the reciprocal axes of the conventional cell."], "values": {"band_gap_eV": 5.29, "gap_type": "indirect", "valence_top_at": "near k = (0.25, 0, 0)", "conduction_bottom_at": "Γ", "least_direct_gap_eV": 5.5, "least_direct_gap_at": "Γ", "band_gap_with_spin_orbit_eV": 5.29, "least_direct_gap_with_spin_orbit_eV": 5.49}, "structure": {"cell": {"a": 4.98, "c": 5.849}, "sites": [["Ba", "1a", 0, 0, 0], ["Si", "1d", "1/3", "2/3", 0.5], ["Te", "1f", "2/3", "1/3", 0.5], ["O", "6l", 0.0185, 0.3964, 0.6794]], "relaxed_in": "r²SCAN", "starting_structure": "a calculated one, made by putting other elements into a structure from the Materials Project or the Crystallography Open Database and relaxing it with the learned potential PET-OMat"}, "ground_state": {"method": "r²SCAN", "program": "dft", "energy_above_hull_meV_per_atom": 18, "band_gap_eV": 4.19, "band_gap_with_spin_orbit_eV": 4.19, "magnetic_order": "none"}, "notes_on_the_results": {"on_the_method": {"known_error": "In our tests on crystals other than halides to which it gave 4 to 6 eV, HSE06 missed 14 measured band gaps by 0.4 eV on average, nearly always too narrow, and 28 edges of absorption by as much, either way."}}, "run_times": {"this_property": ["HSE06 single point with band energies (9 atoms, 4×4×4 k-mesh, bands at 1 k-point): 18 s on 16 vCPUs (Intel Xeon).", "HSE06 single point (9 atoms, 48 k-points): 12 s on 16 vCPUs (AMD EPYC).", "HSE06+SOC single point (9 atoms, 48 k-points): 25 s on 16 vCPUs (Intel Xeon).", "Together these used 15 vCPU-minutes."]}}